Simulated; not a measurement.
{"series": "F atoms in place of O in amorphous In–Ga–Zn oxides with Ga:Zn = 1:1", "what_changes": "In's share of the cations, and the rate of cooling where the members' names differ in it", "about": "These values are gathered from the members' own records, and the series may have further members that aren't given here. A pair of members is compared in the methods that have both. The methods disagree on it if two put it in opposite orders, each by more than any stated margin, and it's otherwise too close to tell if one is within that margin. Signs are counted likewise. A percentage is null where the mean size is within the margin. Agreement between methods doesn't show that they're right.", "quantities": [{"quantity": "the mean over sites of the barrier of the lowest hop found at charge +1 (F moves to another place), in eV", "methods_and_checks": ["Plane-wave PAW DFT in our DFT code, in periodic amorphous cells of about 72 metal atoms that a learned potential quenched and r²SCAN relaxed. r²SCAN found the structures, and the hybrids are single points there. DD-PBE0 has 1/ε∞ of exact exchange, and HISS is a double range-separated hybrid. Each site is an O that was chosen at random, apart from its cell's others. \"HSE06, relaxed\" is no single point, but has each structure converged again in HSE06. At each charge DFT relaxed starting structures about the site. Where a first round of those gave a form of the wanted sort, with an even number of electrons, a learned potential proposed more. The lowest form of that sort was taken, which needn't be the lowest in the cell. Where hops were searched, it then settled, step by step, into any lower minimum that it reaches with its charge kept, either over less than 0.2 eV or, if that minimum is no hop away, by a way no higher than its lowest hop. The film wasn't annealed about it. At +1 it's the ion F⁻ at the chosen O's site, or within 2.5 Å of it. At −1, r²SCAN searched for a form that traps two further electrons on metals, of which one lies within 4.2 Å of that site or of the ion. Where there is none, or the level (+1/−1) lies over the conduction edge, it's a shallow donor as far as this search shows, and any such trap is at most metastable. Its starts had the ion at or beside its site, so that form and level are for an ion that has had no time to diffuse away. Parting into a neutral vacancy and a distant ion is often lower, and is estimated apart, where both were calculated. That adds the vacancy's formation energy to that of the added ion that is its cell's lowest in r²SCAN, with no interaction or barrier. Charge 0 wasn't searched, since all three traps of one electron that we tested gave it to the band in a larger cell. A hop moves the defect by over 1.5 Å, or changes which anions are bonded to each other. It keeps its charge all the way, and in r²SCAN has a barrier back of at least 0.15 eV. Ways on which the charge leaves for a band weren't aimed at, and don't count. A move of under 2.5 Å counts only if the ion both loses a metal and gains one. Changing places with an O was hardly searched. A hop may only cross the void that it's in, and leaving that can take several times as much, so the lowest doesn't show how mobile it is. Its hops were aimed at places between the film's atoms. Most leave its own site vacant, though an O may move in. Those by way of a second vacancy, which may be far lower, weren't searched. A hop's barrier is r²SCAN's highest saddle over the start, with no zero-point energy or correction for images. Where it has several, those within 0.1 eV of that one were tested too, and some lower ones, as where its prefactor is large. Its rate adds the waiting time over any of them that lengthens the wait by a quarter or more in some method. An untested one may still be the slowest. A rate is along that one way, and counts no time in any minimum but the start. A hop's end may fall further. A single hop may be undone, so these aren't the activation energies of diffusion. A hop is a site's lowest of its sort in r²SCAN, even where the defect would sooner ionise. A site has no value where none of that sort was converged, and may have none where its search suggests a lower one, so those that have one needn't be typical. Nor has it one in a method in which the hop is shallow, with a filled level at its start or a counted saddle over the conduction edge or within 0.3 eV of it. Of a site's hops that end with the same sort of bonds among anions, only the lowest counts, and none does where a lower way was left unjoined. Two sites that lead to one form and hop count once. The methods share their sites, so they can agree on a difference that is only the sites' scatter. At 14 sites of seven such defects in two compositions, r²SCAN's search was repeated with about twice the starts and paths. Two, of F and Cl in an O's place, found lower starts and hadn't ended. Of the others' 14 lowest barriers, eight stayed within 0.05 eV, and six fell, by 3 to 23%, so a lower hop is often missed. Converged again in cells four times as large, in r²SCAN at the lower cutoff, 13 barriers moved by 0.06 eV (root mean square; 4% of their mean), and one of them by about 20%. Another, which moves 26 atoms, didn't converge there. At the same structures, 94 r²SCAN barriers, none of them O₂'s, differed in VASP by 0.05 eV (root mean square; 4% of their mean), and the oxide ion's by 9%. Against the RPA at the same structures, 131 barriers of F, Cl, N₂ and the oxide ion differed by 8% in r²SCAN, 4% in HSE06, 5% in DD-PBE0 and 14% in HISS (root mean squares, over their mean of 1.3 eV). These defects' prefactors weren't tested, and nor was the harmonic approximation. We know of no measured barrier or rate that is surely this defect's, so these values are unchecked."], "members": [{"member": "In:Ga:Zn = 0:1:1, cooled at 10 K/ps", "note": "Over 16 of 16 sites, with a standard error of about 0.11.", "r²SCAN": 1.53, "HSE06": 1.59, "DD-PBE0": 1.63, "HISS": 1.72, "HSE06, relaxed": 1.59}, {"member": "In:Ga:Zn = 1:1:1, cooled at 10 K/ps", "note": "Over 26 of 32 sites, with a standard error of about 0.10.", "r²SCAN": 1.76, "HSE06": 1.8, "DD-PBE0": 1.81, "HISS": 1.89, "HSE06, relaxed": 1.79}, {"member": "In:Ga:Zn = 2:1:1, cooled at 10 K/ps", "note": "Over 13 of 16 sites, with a standard error of about 0.17.", "r²SCAN": 1.78, "HSE06": 1.85, "DD-PBE0": 1.87, "HISS": 2.03, "HSE06, relaxed": 1.85}, {"member": "In:Ga:Zn = 3:1:1, cooled at 10 K/ps", "note": "Over 13 of 16 sites, with a standard error of about 0.20.", "r²SCAN": 1.51, "HSE06": 1.49, "DD-PBE0": 1.5, "HISS": 1.52, "HSE06, relaxed": 1.49}, {"member": "In:Ga:Zn = 4:1:1, cooled at 10 K/ps", "note": "Over 12 of 14 sites, with a standard error of about 0.18.", "r²SCAN": 1.58, "HSE06": 1.59, "DD-PBE0": 1.59, "HISS": 1.66, "HSE06, relaxed": 1.59}, {"member": "In:Ga:Zn = 10:1:1, cooled at 30 K/ps", "note": "Over 11 of 14 sites, with a standard error of about 0.13. Those that have it needn't be typical.", "r²SCAN": 1.67, "HSE06": 1.73, "DD-PBE0": 1.73, "HISS": 1.86, "HSE06, relaxed": 1.72}], "agreement": {"margin": 0.28, "all methods": {"on_each_member's_sign": {"agree": 6, "disagree": 0}, "on_each_pair's_order": {"agree": 0, "disagree": 0, "too_close_to_tell": 15}}, "HSE06 against r²SCAN": {"on_each_member's_sign": {"agree": 6, "disagree": 0}, "on_each_pair's_order": {"agree": 0, "disagree": 0, "too_close_to_tell": 15}, "mean_difference": 0.0367, "mean_absolute_difference_as_percent_of_the_mean_size": 2.6, "mean_absolute_difference_in_changes_between_members_as_percent_of_their_mean_size": null}, "DD-PBE0 against r²SCAN": {"on_each_member's_sign": {"agree": 6, "disagree": 0}, "on_each_pair's_order": {"agree": 0, "disagree": 0, "too_close_to_tell": 15}, "mean_difference": 0.05, "mean_absolute_difference_as_percent_of_the_mean_size": 3.3, "mean_absolute_difference_in_changes_between_members_as_percent_of_their_mean_size": null}, "HISS against r²SCAN": {"on_each_member's_sign": {"agree": 6, "disagree": 0}, "on_each_pair's_order": {"agree": 0, "disagree": 0, "too_close_to_tell": 15}, "mean_difference": 0.142, "mean_absolute_difference_as_percent_of_the_mean_size": 8.6, "mean_absolute_difference_in_changes_between_members_as_percent_of_their_mean_size": null}, "HSE06, relaxed against r²SCAN": {"on_each_member's_sign": {"agree": 6, "disagree": 0}, "on_each_pair's_order": {"agree": 0, "disagree": 0, "too_close_to_tell": 15}, "mean_difference": 0.0333, "mean_absolute_difference_as_percent_of_the_mean_size": 2.4, "mean_absolute_difference_in_changes_between_members_as_percent_of_their_mean_size": null}}}, {"quantity": "the mean over sites of log10 of the rate per second of the lowest hop found at charge +1 (F moves to another place), at 400 °C", "methods_and_checks": ["Plane-wave PAW DFT in our DFT code, in periodic amorphous cells of about 72 metal atoms that a learned potential quenched and r²SCAN relaxed. r²SCAN found the structures, and the hybrids are single points there. DD-PBE0 has 1/ε∞ of exact exchange, and HISS is a double range-separated hybrid. Each site is an O that was chosen at random, apart from its cell's others. \"HSE06, relaxed\" is no single point, but has each structure converged again in HSE06. At each charge DFT relaxed starting structures about the site. Where a first round of those gave a form of the wanted sort, with an even number of electrons, a learned potential proposed more. The lowest form of that sort was taken, which needn't be the lowest in the cell. Where hops were searched, it then settled, step by step, into any lower minimum that it reaches with its charge kept, either over less than 0.2 eV or, if that minimum is no hop away, by a way no higher than its lowest hop. The film wasn't annealed about it. At +1 it's the ion F⁻ at the chosen O's site, or within 2.5 Å of it. At −1, r²SCAN searched for a form that traps two further electrons on metals, of which one lies within 4.2 Å of that site or of the ion. Where there is none, or the level (+1/−1) lies over the conduction edge, it's a shallow donor as far as this search shows, and any such trap is at most metastable. Its starts had the ion at or beside its site, so that form and level are for an ion that has had no time to diffuse away. Parting into a neutral vacancy and a distant ion is often lower, and is estimated apart, where both were calculated. That adds the vacancy's formation energy to that of the added ion that is its cell's lowest in r²SCAN, with no interaction or barrier. Charge 0 wasn't searched, since all three traps of one electron that we tested gave it to the band in a larger cell. A hop moves the defect by over 1.5 Å, or changes which anions are bonded to each other. It keeps its charge all the way, and in r²SCAN has a barrier back of at least 0.15 eV. Ways on which the charge leaves for a band weren't aimed at, and don't count. A move of under 2.5 Å counts only if the ion both loses a metal and gains one. Changing places with an O was hardly searched. A hop may only cross the void that it's in, and leaving that can take several times as much, so the lowest doesn't show how mobile it is. Its hops were aimed at places between the film's atoms. Most leave its own site vacant, though an O may move in. Those by way of a second vacancy, which may be far lower, weren't searched. A hop's barrier is r²SCAN's highest saddle over the start, with no zero-point energy or correction for images. Where it has several, those within 0.1 eV of that one were tested too, and some lower ones, as where its prefactor is large. Its rate adds the waiting time over any of them that lengthens the wait by a quarter or more in some method. An untested one may still be the slowest. A rate is along that one way, and counts no time in any minimum but the start. A hop's end may fall further. A single hop may be undone, so these aren't the activation energies of diffusion. A hop is a site's lowest of its sort in r²SCAN, even where the defect would sooner ionise. A site has no value where none of that sort was converged, and may have none where its search suggests a lower one, so those that have one needn't be typical. Nor has it one in a method in which the hop is shallow, with a filled level at its start or a counted saddle over the conduction edge or within 0.3 eV of it. Of a site's hops that end with the same sort of bonds among anions, only the lowest counts, and none does where a lower way was left unjoined. Rates are from harmonic transition-state theory with quantum modes and no thermal expansion, times Skodje and Truhlar's tunnelling factor for a parabolic barrier. A prefactor is one saddle's rate divided by exp(−barrier/kT), so it includes the zero-point energy, which the barrier leaves out. Every method's rate has r²SCAN's prefactor, in which any other mode within 15 cm⁻¹ of zero counts as 15. Two sites that lead to one form and hop count once. The methods share their sites, so they can agree on a difference that is only the sites' scatter. At 14 sites of seven such defects in two compositions, r²SCAN's search was repeated with about twice the starts and paths. Two, of F and Cl in an O's place, found lower starts and hadn't ended. Of the others' 14 lowest barriers, eight stayed within 0.05 eV, and six fell, by 3 to 23%, so a lower hop is often missed. Converged again in cells four times as large, in r²SCAN at the lower cutoff, 13 barriers moved by 0.06 eV (root mean square; 4% of their mean), and one of them by about 20%. Another, which moves 26 atoms, didn't converge there. At the same structures, 94 r²SCAN barriers, none of them O₂'s, differed in VASP by 0.05 eV (root mean square; 4% of their mean), and the oxide ion's by 9%. Against the RPA at the same structures, 131 barriers of F, Cl, N₂ and the oxide ion differed by 8% in r²SCAN, 4% in HSE06, 5% in DD-PBE0 and 14% in HISS (root mean squares, over their mean of 1.3 eV). These defects' prefactors weren't tested, and nor was the harmonic approximation. We know of no measured barrier or rate that is surely this defect's, so these values are unchecked."], "members": [{"member": "In:Ga:Zn = 0:1:1, cooled at 10 K/ps", "note": "Over 16 of 16 sites, with a standard error of about 0.84.", "r²SCAN": 1.9, "HSE06": 1.4, "DD-PBE0": 1.1, "HISS": 0.4, "HSE06, relaxed": 1.4}, {"member": "In:Ga:Zn = 1:1:1, cooled at 10 K/ps", "note": "Over 25 of 32 sites, with a standard error of about 0.78. Those that have it needn't be typical.", "r²SCAN": 0.3, "HSE06": 0.1, "DD-PBE0": -0.1, "HISS": -0.7, "HSE06, relaxed": 0.1}, {"member": "In:Ga:Zn = 2:1:1, cooled at 10 K/ps", "note": "Over 13 of 16 sites, with a standard error of about 1.19.", "r²SCAN": 0.3, "HSE06": -0.3, "DD-PBE0": -0.4, "HISS": -1.6, "HSE06, relaxed": -0.3}, {"member": "In:Ga:Zn = 3:1:1, cooled at 10 K/ps", "note": "Over 12 of 16 sites, with a standard error of about 1.42. Those that have it needn't be typical.", "r²SCAN": 1.9, "HSE06": 2.1, "DD-PBE0": 2.1, "HISS": 2.0, "HSE06, relaxed": 2.1}, {"member": "In:Ga:Zn = 4:1:1, cooled at 10 K/ps", "note": "Over 12 of 14 sites, with a standard error of about 1.29.", "r²SCAN": 1.3, "HSE06": 1.2, "DD-PBE0": 1.2, "HISS": 0.7, "HSE06, relaxed": 1.2}, {"member": "In:Ga:Zn = 10:1:1, cooled at 30 K/ps", "note": "Over 11 of 14 sites, with a standard error of about 0.95. Those that have it needn't be typical.", "r²SCAN": 0.8, "HSE06": 0.4, "DD-PBE0": 0.4, "HISS": -0.5, "HSE06, relaxed": 0.5}], "agreement": {"margin": 2.01, "all methods": {"on_each_member's_sign": {"agree": 0, "disagree": 0, "too_close_to_tell": 6}, "on_each_pair's_order": {"agree": 0, "disagree": 0, "too_close_to_tell": 15}}, "HSE06 against r²SCAN": {"on_each_member's_sign": {"agree": 0, "disagree": 0, "too_close_to_tell": 6}, "on_each_pair's_order": {"agree": 0, "disagree": 0, "too_close_to_tell": 15}, "mean_difference": -0.267, "mean_absolute_difference_as_percent_of_the_mean_size": null, "mean_absolute_difference_in_changes_between_members_as_percent_of_their_mean_size": null}, "DD-PBE0 against r²SCAN": {"on_each_member's_sign": {"agree": 0, "disagree": 0, "too_close_to_tell": 6}, "on_each_pair's_order": {"agree": 0, "disagree": 0, "too_close_to_tell": 15}, "mean_difference": -0.367, "mean_absolute_difference_as_percent_of_the_mean_size": null, "mean_absolute_difference_in_changes_between_members_as_percent_of_their_mean_size": null}, "HISS against r²SCAN": {"on_each_member's_sign": {"agree": 0, "disagree": 0, "too_close_to_tell": 6}, "on_each_pair's_order": {"agree": 0, "disagree": 0, "too_close_to_tell": 15}, "mean_difference": -1.03, "mean_absolute_difference_as_percent_of_the_mean_size": null, "mean_absolute_difference_in_changes_between_members_as_percent_of_their_mean_size": null}, "HSE06, relaxed against r²SCAN": {"on_each_member's_sign": {"agree": 0, "disagree": 0, "too_close_to_tell": 6}, "on_each_pair's_order": {"agree": 0, "disagree": 0, "too_close_to_tell": 15}, "mean_difference": -0.25, "mean_absolute_difference_as_percent_of_the_mean_size": null, "mean_absolute_difference_in_changes_between_members_as_percent_of_their_mean_size": null}}}, {"quantity": "the mean over sites of the level (+1/−1) from the conduction edge, in eV", "methods_and_checks": ["Plane-wave PAW DFT in our DFT code, in periodic amorphous cells of about 72 metal atoms that a learned potential quenched and r²SCAN relaxed. r²SCAN found the structures, and the hybrids are single points there. DD-PBE0 has 1/ε∞ of exact exchange, and HISS is a double range-separated hybrid. Each site is an O that was chosen at random, apart from its cell's others. \"HSE06, relaxed\" is no single point, but has each structure converged again in HSE06. At each charge DFT relaxed starting structures about the site. Where a first round of those gave a form of the wanted sort, with an even number of electrons, a learned potential proposed more. The lowest form of that sort was taken, which needn't be the lowest in the cell. Where hops were searched, it then settled, step by step, into any lower minimum that it reaches with its charge kept, either over less than 0.2 eV or, if that minimum is no hop away, by a way no higher than its lowest hop. The film wasn't annealed about it. At +1 it's the ion F⁻ at the chosen O's site, or within 2.5 Å of it. At −1, r²SCAN searched for a form that traps two further electrons on metals, of which one lies within 4.2 Å of that site or of the ion. Where there is none, or the level (+1/−1) lies over the conduction edge, it's a shallow donor as far as this search shows, and any such trap is at most metastable. Its starts had the ion at or beside its site, so that form and level are for an ion that has had no time to diffuse away. Parting into a neutral vacancy and a distant ion is often lower, and is estimated apart, where both were calculated. That adds the vacancy's formation energy to that of the added ion that is its cell's lowest in r²SCAN, with no interaction or barrier. Charge 0 wasn't searched, since all three traps of one electron that we tested gave it to the band in a larger cell. A formation energy has the Fermi level at the same method's conduction edge, counts F from ½F₂ and O from ½O₂ at rest, and has Kumagai and Oba's correction for a charge's images. A level (q/q′) is the Fermi level at which those charges' lowest forms tie. Unless they say otherwise, levels are counted from the same method's conduction edge in the perfect cell, with its atoms at rest, so a positive one is in the band. The valence edge is that cell's highest filled level, and a level under it means that the holes would rather be in the band. Two charges' forms may lie at different places, and what is calculated from both then includes the energy of that move. A site that has no such form, as one that traps nothing, has no value. Two sites that lead to one form count once. The methods share their sites, so they can agree on a difference that is only the sites' scatter. At 30 sites of ten such defects in three compositions, r²SCAN's search was repeated with up to twice the starts and other random shakes. Of their 55 forms, 51 kept their energy within 0.05 eV. The other four differed by 0.3 to 0.5 eV (20 to 35% of r²SCAN's mean gap), two each way, so a search can miss a lower form. The two that fell were among the five traps beside F or Cl, so the level (+1/−1) may well be too high, there by 0.15 eV. In cells four times as large, relaxed again in r²SCAN at the lower cutoff and with no new search, 55 formation energies moved by 0.13 eV, and 39 levels by 0.12 (root mean squares; both about 9% of that gap). Those of charged added O, of two holes and of two trapped electrons moved by up to 0.5. At the same structures, 16 r²SCAN levels differed in VASP by 0.04 eV, and 47 formation energies by 0.08 (root mean squares; 3 and 6% of that gap). From each method's conduction edge, 27 two-electron levels of added O, and of N, F or Cl in an O's place, lay on average 0.60 eV higher in r²SCAN than in the RPA with G₀W₀'s edge, and 0.42 higher in HSE06 (20 and 14% of G₀W₀'s gap). DD-PBE0's and HISS's differed from the RPA's by 2 and 4% of it (root mean squares). No energy or level of this defect in an amorphous film was compared with a measurement, so those and their trends with composition are unchecked. In crystals, the enthalpies of making ZnF₂ and GaF₃ from their metals' oxides and F₂, with O₂ given off, were compared with measured ones, at 298 K and with r²SCAN's harmonic modes. HSE06's were 2.5% off (0.05 eV for each F; a root mean square), within our bar of 0.2 eV, r²SCAN's and DD-PBE0's 3%, and HISS's 6%. In crystalline In₂O₃ and ZnO, r²SCAN's search found no form that traps further electrons. That agrees with measured films of In₂O₃ and (Mg,Zn)O, in which F is a shallow donor, though most of their F gives no carrier. HSE06's gap of amorphous InGaZnO₄ is 21% under measured ones, and DD-PBE0's and HISS's are 8 to 9% over."], "members": [{"member": "In:Ga:Zn = 0:1:1, cooled at 10 K/ps", "note": "Over 15 of 16 sites, with a standard error of about 0.06. At 3 of the 15 the trap is shallow in r²SCAN, and a larger cell may not hold it. Hops were searched at 16 sites, which lets a form settle lower.", "r²SCAN": 0.45, "HSE06": 0.21, "DD-PBE0": -0.29, "HISS": -0.08, "HSE06, relaxed": 0.19}, {"member": "In:Ga:Zn = 1:1:1, cooled at 10 K/ps", "note": "Over 28 of 32 sites, with a standard error of about 0.07. It leaves out the 1 at which r²SCAN found no trap. At 18 of the 28 the trap is shallow in r²SCAN, and a larger cell may not hold it. Hops were searched at 32 sites, which lets a form settle lower.", "r²SCAN": 1.0, "HSE06": 0.83, "DD-PBE0": 0.45, "HISS": 0.59, "HSE06, relaxed": 0.79}, {"member": "In:Ga:Zn = 2:1:1, cooled at 10 K/ps", "note": "Over 13 of 16 sites, with a standard error of about 0.10. It leaves out the 1 at which r²SCAN found no trap. At 9 of the 13 the trap is shallow in r²SCAN, and a larger cell may not hold it. Hops were searched at 16 sites, which lets a form settle lower.", "r²SCAN": 1.02, "HSE06": 0.86, "DD-PBE0": 0.51, "HISS": 0.61, "HSE06, relaxed": 0.81}, {"member": "In:Ga:Zn = 3:1:1, cooled at 10 K/ps", "note": "Over 13 of 16 sites, with a standard error of about 0.09. It leaves out the 3 at which r²SCAN found no trap. At 11 of the 13 the trap is shallow in r²SCAN, and a larger cell may not hold it. Hops were searched at 16 sites, which lets a form settle lower.", "r²SCAN": 1.21, "HSE06": 1.07, "DD-PBE0": 0.74, "HISS": 0.83, "HSE06, relaxed": 1.02}, {"member": "In:Ga:Zn = 4:1:1, cooled at 10 K/ps", "note": "Over 10 of 14 sites, with a standard error of about 0.12. It leaves out the 3 at which r²SCAN found no trap. At 10 of the 10 the trap is shallow in r²SCAN, and a larger cell may not hold it. Hops were searched at 14 sites, which lets a form settle lower.", "r²SCAN": 1.36, "HSE06": 1.23, "DD-PBE0": 0.91, "HISS": 0.98, "HSE06, relaxed": 1.17}, {"member": "In:Ga:Zn = 10:1:1, cooled at 30 K/ps", "note": "Over 8 of 14 sites, with a standard error of about 0.14. It leaves out the 5 at which r²SCAN found no trap. At 8 of the 8 the trap is shallow in r²SCAN, and a larger cell may not hold it. Hops were searched at 14 sites, which lets a form settle lower.", "r²SCAN": 1.24, "HSE06": 1.11, "DD-PBE0": 0.82, "HISS": 0.85, "HSE06, relaxed": 1.07}], "agreement": {"margin": 0.2, "all methods": {"on_each_member's_sign": {"agree": 5, "disagree": 1}, "on_each_pair's_order": {"agree": 10, "disagree": 0, "too_close_to_tell": 5}}, "HSE06 against r²SCAN": {"on_each_member's_sign": {"agree": 6, "disagree": 0}, "on_each_pair's_order": {"agree": 10, "disagree": 0, "too_close_to_tell": 5}, "mean_difference": -0.162, "mean_absolute_difference_as_percent_of_the_mean_size": 15.4, "mean_absolute_difference_in_changes_between_members_as_percent_of_their_mean_size": 12.6}, "DD-PBE0 against r²SCAN": {"on_each_member's_sign": {"agree": 5, "disagree": 1}, "on_each_pair's_order": {"agree": 10, "disagree": 0, "too_close_to_tell": 5}, "mean_difference": -0.523, "mean_absolute_difference_as_percent_of_the_mean_size": 50.0, "mean_absolute_difference_in_changes_between_members_as_percent_of_their_mean_size": 35.5}, "HISS against r²SCAN": {"on_each_member's_sign": {"agree": 5, "disagree": 0, "too_close_to_tell": 1}, "on_each_pair's_order": {"agree": 10, "disagree": 0, "too_close_to_tell": 5}, "mean_difference": -0.417, "mean_absolute_difference_as_percent_of_the_mean_size": 39.8, "mean_absolute_difference_in_changes_between_members_as_percent_of_their_mean_size": 15.8}, "HSE06, relaxed against r²SCAN": {"on_each_member's_sign": {"agree": 5, "disagree": 0, "too_close_to_tell": 1}, "on_each_pair's_order": {"agree": 10, "disagree": 0, "too_close_to_tell": 5}, "mean_difference": -0.205, "mean_absolute_difference_as_percent_of_the_mean_size": 19.6, "mean_absolute_difference_in_changes_between_members_as_percent_of_their_mean_size": 9.7}}}, {"quantity": "the mean over sites of the formation energy at charge +1, in eV", "methods_and_checks": ["Plane-wave PAW DFT in our DFT code, in periodic amorphous cells of about 72 metal atoms that a learned potential quenched and r²SCAN relaxed. r²SCAN found the structures, and the hybrids are single points there. DD-PBE0 has 1/ε∞ of exact exchange, and HISS is a double range-separated hybrid. Each site is an O that was chosen at random, apart from its cell's others. \"HSE06, relaxed\" is no single point, but has each structure converged again in HSE06. At each charge DFT relaxed starting structures about the site. Where a first round of those gave a form of the wanted sort, with an even number of electrons, a learned potential proposed more. The lowest form of that sort was taken, which needn't be the lowest in the cell. Where hops were searched, it then settled, step by step, into any lower minimum that it reaches with its charge kept, either over less than 0.2 eV or, if that minimum is no hop away, by a way no higher than its lowest hop. The film wasn't annealed about it. At +1 it's the ion F⁻ at the chosen O's site, or within 2.5 Å of it. At −1, r²SCAN searched for a form that traps two further electrons on metals, of which one lies within 4.2 Å of that site or of the ion. Where there is none, or the level (+1/−1) lies over the conduction edge, it's a shallow donor as far as this search shows, and any such trap is at most metastable. Its starts had the ion at or beside its site, so that form and level are for an ion that has had no time to diffuse away. Parting into a neutral vacancy and a distant ion is often lower, and is estimated apart, where both were calculated. That adds the vacancy's formation energy to that of the added ion that is its cell's lowest in r²SCAN, with no interaction or barrier. Charge 0 wasn't searched, since all three traps of one electron that we tested gave it to the band in a larger cell. A formation energy has the Fermi level at the same method's conduction edge, counts F from ½F₂ and O from ½O₂ at rest, and has Kumagai and Oba's correction for a charge's images. A level (q/q′) is the Fermi level at which those charges' lowest forms tie. Unless they say otherwise, levels are counted from the same method's conduction edge in the perfect cell, with its atoms at rest, so a positive one is in the band. The valence edge is that cell's highest filled level, and a level under it means that the holes would rather be in the band. Two charges' forms may lie at different places, and what is calculated from both then includes the energy of that move. A site that has no such form, as one that traps nothing, has no value. Two sites that lead to one form count once. The methods share their sites, so they can agree on a difference that is only the sites' scatter. At 30 sites of ten such defects in three compositions, r²SCAN's search was repeated with up to twice the starts and other random shakes. Of their 55 forms, 51 kept their energy within 0.05 eV. The other four differed by 0.3 to 0.5 eV (20 to 35% of r²SCAN's mean gap), two each way, so a search can miss a lower form. The two that fell were among the five traps beside F or Cl, so the level (+1/−1) may well be too high, there by 0.15 eV. In cells four times as large, relaxed again in r²SCAN at the lower cutoff and with no new search, 55 formation energies moved by 0.13 eV, and 39 levels by 0.12 (root mean squares; both about 9% of that gap). Those of charged added O, of two holes and of two trapped electrons moved by up to 0.5. At the same structures, 16 r²SCAN levels differed in VASP by 0.04 eV, and 47 formation energies by 0.08 (root mean squares; 3 and 6% of that gap). From each method's conduction edge, 27 two-electron levels of added O, and of N, F or Cl in an O's place, lay on average 0.60 eV higher in r²SCAN than in the RPA with G₀W₀'s edge, and 0.42 higher in HSE06 (20 and 14% of G₀W₀'s gap). DD-PBE0's and HISS's differed from the RPA's by 2 and 4% of it (root mean squares). No energy or level of this defect in an amorphous film was compared with a measurement, so those and their trends with composition are unchecked. In crystals, the enthalpies of making ZnF₂ and GaF₃ from their metals' oxides and F₂, with O₂ given off, were compared with measured ones, at 298 K and with r²SCAN's harmonic modes. HSE06's were 2.5% off (0.05 eV for each F; a root mean square), within our bar of 0.2 eV, r²SCAN's and DD-PBE0's 3%, and HISS's 6%. In crystalline In₂O₃ and ZnO, r²SCAN's search found no form that traps further electrons. That agrees with measured films of In₂O₃ and (Mg,Zn)O, in which F is a shallow donor, though most of their F gives no carrier. HSE06's gap of amorphous InGaZnO₄ is 21% under measured ones, and DD-PBE0's and HISS's are 8 to 9% over."], "members": [{"member": "In:Ga:Zn = 0:1:1, cooled at 10 K/ps", "note": "Over 16 of 16 sites, with a standard error of about 0.08. Hops were searched at 16 sites, which lets a form settle lower.", "r²SCAN": -0.35, "HSE06": -0.05, "DD-PBE0": 0.44, "HISS": 0.31, "HSE06, relaxed": -0.04}, {"member": "In:Ga:Zn = 1:1:1, cooled at 10 K/ps", "note": "Over 30 of 32 sites, with a standard error of about 0.06. At 1 of the 32 sites r²SCAN found no trap for further electrons at the defect. Hops were searched at 32 sites, which lets a form settle lower.", "r²SCAN": -1.09, "HSE06": -0.87, "DD-PBE0": -0.48, "HISS": -0.53, "HSE06, relaxed": -0.83}, {"member": "In:Ga:Zn = 2:1:1, cooled at 10 K/ps", "note": "Over 16 of 16 sites, with a standard error of about 0.11. At 1 of the 16 sites r²SCAN found no trap for further electrons at the defect. Hops were searched at 16 sites, which lets a form settle lower.", "r²SCAN": -1.19, "HSE06": -0.98, "DD-PBE0": -0.62, "HISS": -0.6, "HSE06, relaxed": -0.93}, {"member": "In:Ga:Zn = 3:1:1, cooled at 10 K/ps", "note": "Over 16 of 16 sites, with a standard error of about 0.09. At 3 of the 16 sites r²SCAN found no trap for further electrons at the defect. Hops were searched at 16 sites, which lets a form settle lower.", "r²SCAN": -1.55, "HSE06": -1.38, "DD-PBE0": -1.05, "HISS": -1.06, "HSE06, relaxed": -1.35}, {"member": "In:Ga:Zn = 4:1:1, cooled at 10 K/ps", "note": "Over 14 of 14 sites, with a standard error of about 0.07. At 3 of the 14 sites r²SCAN found no trap for further electrons at the defect. Hops were searched at 14 sites, which lets a form settle lower.", "r²SCAN": -1.54, "HSE06": -1.34, "DD-PBE0": -1.02, "HISS": -0.99, "HSE06, relaxed": -1.29}, {"member": "In:Ga:Zn = 10:1:1, cooled at 30 K/ps", "note": "Over 13 of 14 sites, with a standard error of about 0.09. At 5 of the 14 sites r²SCAN found no trap for further electrons at the defect. Hops were searched at 14 sites, which lets a form settle lower.", "r²SCAN": -1.61, "HSE06": -1.48, "DD-PBE0": -1.18, "HISS": -1.16, "HSE06, relaxed": -1.43}], "agreement": {"margin": 0.15, "all methods": {"on_each_member's_sign": {"agree": 5, "disagree": 1}, "on_each_pair's_order": {"agree": 11, "disagree": 0, "too_close_to_tell": 4}}, "HSE06 against r²SCAN": {"on_each_member's_sign": {"agree": 5, "disagree": 0, "too_close_to_tell": 1}, "on_each_pair's_order": {"agree": 11, "disagree": 0, "too_close_to_tell": 4}, "mean_difference": 0.205, "mean_absolute_difference_as_percent_of_the_mean_size": 16.8, "mean_absolute_difference_in_changes_between_members_as_percent_of_their_mean_size": 12.6}, "DD-PBE0 against r²SCAN": {"on_each_member's_sign": {"agree": 5, "disagree": 1}, "on_each_pair's_order": {"agree": 11, "disagree": 0, "too_close_to_tell": 4}, "mean_difference": 0.57, "mean_absolute_difference_as_percent_of_the_mean_size": 46.7, "mean_absolute_difference_in_changes_between_members_as_percent_of_their_mean_size": 27.1}, "HISS against r²SCAN": {"on_each_member's_sign": {"agree": 5, "disagree": 1}, "on_each_pair's_order": {"agree": 11, "disagree": 0, "too_close_to_tell": 4}, "mean_difference": 0.55, "mean_absolute_difference_as_percent_of_the_mean_size": 45.0, "mean_absolute_difference_in_changes_between_members_as_percent_of_their_mean_size": 16.9}, "HSE06, relaxed against r²SCAN": {"on_each_member's_sign": {"agree": 5, "disagree": 0, "too_close_to_tell": 1}, "on_each_pair's_order": {"agree": 11, "disagree": 0, "too_close_to_tell": 4}, "mean_difference": 0.243, "mean_absolute_difference_as_percent_of_the_mean_size": 19.9, "mean_absolute_difference_in_changes_between_members_as_percent_of_their_mean_size": 10.5}}}, {"quantity": "the mean over sites of the formation energy at charge −1, in eV", "methods_and_checks": ["Plane-wave PAW DFT in our DFT code, in periodic amorphous cells of about 72 metal atoms that a learned potential quenched and r²SCAN relaxed. r²SCAN found the structures, and the hybrids are single points there. DD-PBE0 has 1/ε∞ of exact exchange, and HISS is a double range-separated hybrid. Each site is an O that was chosen at random, apart from its cell's others. \"HSE06, relaxed\" is no single point, but has each structure converged again in HSE06. At each charge DFT relaxed starting structures about the site. Where a first round of those gave a form of the wanted sort, with an even number of electrons, a learned potential proposed more. The lowest form of that sort was taken, which needn't be the lowest in the cell. Where hops were searched, it then settled, step by step, into any lower minimum that it reaches with its charge kept, either over less than 0.2 eV or, if that minimum is no hop away, by a way no higher than its lowest hop. The film wasn't annealed about it. At +1 it's the ion F⁻ at the chosen O's site, or within 2.5 Å of it. At −1, r²SCAN searched for a form that traps two further electrons on metals, of which one lies within 4.2 Å of that site or of the ion. Where there is none, or the level (+1/−1) lies over the conduction edge, it's a shallow donor as far as this search shows, and any such trap is at most metastable. Its starts had the ion at or beside its site, so that form and level are for an ion that has had no time to diffuse away. Parting into a neutral vacancy and a distant ion is often lower, and is estimated apart, where both were calculated. That adds the vacancy's formation energy to that of the added ion that is its cell's lowest in r²SCAN, with no interaction or barrier. Charge 0 wasn't searched, since all three traps of one electron that we tested gave it to the band in a larger cell. A formation energy has the Fermi level at the same method's conduction edge, counts F from ½F₂ and O from ½O₂ at rest, and has Kumagai and Oba's correction for a charge's images. A level (q/q′) is the Fermi level at which those charges' lowest forms tie. Unless they say otherwise, levels are counted from the same method's conduction edge in the perfect cell, with its atoms at rest, so a positive one is in the band. The valence edge is that cell's highest filled level, and a level under it means that the holes would rather be in the band. Two charges' forms may lie at different places, and what is calculated from both then includes the energy of that move. A site that has no such form, as one that traps nothing, has no value. Two sites that lead to one form count once. The methods share their sites, so they can agree on a difference that is only the sites' scatter. At 30 sites of ten such defects in three compositions, r²SCAN's search was repeated with up to twice the starts and other random shakes. Of their 55 forms, 51 kept their energy within 0.05 eV. The other four differed by 0.3 to 0.5 eV (20 to 35% of r²SCAN's mean gap), two each way, so a search can miss a lower form. The two that fell were among the five traps beside F or Cl, so the level (+1/−1) may well be too high, there by 0.15 eV. In cells four times as large, relaxed again in r²SCAN at the lower cutoff and with no new search, 55 formation energies moved by 0.13 eV, and 39 levels by 0.12 (root mean squares; both about 9% of that gap). Those of charged added O, of two holes and of two trapped electrons moved by up to 0.5. At the same structures, 16 r²SCAN levels differed in VASP by 0.04 eV, and 47 formation energies by 0.08 (root mean squares; 3 and 6% of that gap). From each method's conduction edge, 27 two-electron levels of added O, and of N, F or Cl in an O's place, lay on average 0.60 eV higher in r²SCAN than in the RPA with G₀W₀'s edge, and 0.42 higher in HSE06 (20 and 14% of G₀W₀'s gap). DD-PBE0's and HISS's differed from the RPA's by 2 and 4% of it (root mean squares). No energy or level of this defect in an amorphous film was compared with a measurement, so those and their trends with composition are unchecked. In crystals, the enthalpies of making ZnF₂ and GaF₃ from their metals' oxides and F₂, with O₂ given off, were compared with measured ones, at 298 K and with r²SCAN's harmonic modes. HSE06's were 2.5% off (0.05 eV for each F; a root mean square), within our bar of 0.2 eV, r²SCAN's and DD-PBE0's 3%, and HISS's 6%. In crystalline In₂O₃ and ZnO, r²SCAN's search found no form that traps further electrons. That agrees with measured films of In₂O₃ and (Mg,Zn)O, in which F is a shallow donor, though most of their F gives no carrier. HSE06's gap of amorphous InGaZnO₄ is 21% under measured ones, and DD-PBE0's and HISS's are 8 to 9% over."], "members": [{"member": "In:Ga:Zn = 0:1:1, cooled at 10 K/ps", "note": "Over 15 of 16 sites, with a standard error of about 0.10. At 3 of the 15 the trap is shallow in r²SCAN, and a larger cell may not hold it. Hops were searched at 16 sites, which lets a form settle lower.", "r²SCAN": 0.57, "HSE06": 0.37, "DD-PBE0": -0.11, "HISS": 0.16, "HSE06, relaxed": 0.35}, {"member": "In:Ga:Zn = 1:1:1, cooled at 10 K/ps", "note": "Over 30 of 32 sites, with a standard error of about 0.13. At 1 of the 32 sites r²SCAN found no trap for further electrons at the defect. At 19 of the 30 the trap is shallow in r²SCAN, and a larger cell may not hold it. Hops were searched at 32 sites, which lets a form settle lower.", "r²SCAN": 0.86, "HSE06": 0.74, "DD-PBE0": 0.36, "HISS": 0.58, "HSE06, relaxed": 0.7}, {"member": "In:Ga:Zn = 2:1:1, cooled at 10 K/ps", "note": "Over 13 of 16 sites, with a standard error of about 0.26. At 1 of the 16 sites r²SCAN found no trap for further electrons at the defect. At 9 of the 13 the trap is shallow in r²SCAN, and a larger cell may not hold it. Hops were searched at 16 sites, which lets a form settle lower.", "r²SCAN": 0.82, "HSE06": 0.71, "DD-PBE0": 0.37, "HISS": 0.58, "HSE06, relaxed": 0.65}, {"member": "In:Ga:Zn = 3:1:1, cooled at 10 K/ps", "note": "Over 13 of 16 sites, with a standard error of about 0.18. At 3 of the 16 sites r²SCAN found no trap for further electrons at the defect. At 11 of the 13 the trap is shallow in r²SCAN, and a larger cell may not hold it. Hops were searched at 16 sites, which lets a form settle lower.", "r²SCAN": 0.82, "HSE06": 0.69, "DD-PBE0": 0.37, "HISS": 0.53, "HSE06, relaxed": 0.64}, {"member": "In:Ga:Zn = 4:1:1, cooled at 10 K/ps", "note": "Over 10 of 14 sites, with a standard error of about 0.24. Those that have it needn't be typical. At 3 of the 14 sites r²SCAN found no trap for further electrons at the defect. At 10 of the 10 the trap is shallow in r²SCAN, and a larger cell may not hold it. Hops were searched at 14 sites, which lets a form settle lower.", "r²SCAN": 1.26, "HSE06": 1.18, "DD-PBE0": 0.87, "HISS": 1.02, "HSE06, relaxed": 1.11}, {"member": "In:Ga:Zn = 10:1:1, cooled at 30 K/ps", "note": "Over 9 of 14 sites, with a standard error of about 0.31. Those that have it needn't be typical. At 5 of the 14 sites r²SCAN found no trap for further electrons at the defect. At 9 of the 9 the trap is shallow in r²SCAN, and a larger cell may not hold it. Hops were searched at 14 sites, which lets a form settle lower.", "r²SCAN": 0.95, "HSE06": 0.86, "DD-PBE0": 0.56, "HISS": 0.7, "HSE06, relaxed": 0.8}], "agreement": {"margin": 0.43, "all methods": {"on_each_member's_sign": {"agree": 2, "disagree": 0, "too_close_to_tell": 4}, "on_each_pair's_order": {"agree": 3, "disagree": 0, "too_close_to_tell": 12}}, "HSE06 against r²SCAN": {"on_each_member's_sign": {"agree": 5, "disagree": 0, "too_close_to_tell": 1}, "on_each_pair's_order": {"agree": 3, "disagree": 0, "too_close_to_tell": 12}, "mean_difference": -0.122, "mean_absolute_difference_as_percent_of_the_mean_size": 13.8, "mean_absolute_difference_in_changes_between_members_as_percent_of_their_mean_size": null}, "DD-PBE0 against r²SCAN": {"on_each_member's_sign": {"agree": 2, "disagree": 0, "too_close_to_tell": 4}, "on_each_pair's_order": {"agree": 3, "disagree": 0, "too_close_to_tell": 12}, "mean_difference": -0.477, "mean_absolute_difference_as_percent_of_the_mean_size": 54.2, "mean_absolute_difference_in_changes_between_members_as_percent_of_their_mean_size": null}, "HISS against r²SCAN": {"on_each_member's_sign": {"agree": 5, "disagree": 0, "too_close_to_tell": 1}, "on_each_pair's_order": {"agree": 3, "disagree": 0, "too_close_to_tell": 12}, "mean_difference": -0.285, "mean_absolute_difference_as_percent_of_the_mean_size": 32.4, "mean_absolute_difference_in_changes_between_members_as_percent_of_their_mean_size": null}, "HSE06, relaxed against r²SCAN": {"on_each_member's_sign": {"agree": 5, "disagree": 0, "too_close_to_tell": 1}, "on_each_pair's_order": {"agree": 3, "disagree": 0, "too_close_to_tell": 12}, "mean_difference": -0.172, "mean_absolute_difference_as_percent_of_the_mean_size": 19.5, "mean_absolute_difference_in_changes_between_members_as_percent_of_their_mean_size": null}}}, {"quantity": "the mean over sites of the Fermi level at which the ion at charge +1 would take two electrons and part into a neutral vacancy and a distant ion, from the conduction edge, in eV", "methods_and_checks": ["Plane-wave PAW DFT in our DFT code, in periodic amorphous cells of about 72 metal atoms that a learned potential quenched and r²SCAN relaxed. r²SCAN found the structures, and the hybrids are single points there. DD-PBE0 has 1/ε∞ of exact exchange, and HISS is a double range-separated hybrid. Each site is an O that was chosen at random, apart from its cell's others. \"HSE06, relaxed\" is no single point, but has each structure converged again in HSE06. At each charge DFT relaxed starting structures about the site. Where a first round of those gave a form of the wanted sort, with an even number of electrons, a learned potential proposed more. The lowest form of that sort was taken, which needn't be the lowest in the cell. Where hops were searched, it then settled, step by step, into any lower minimum that it reaches with its charge kept, either over less than 0.2 eV or, if that minimum is no hop away, by a way no higher than its lowest hop. The film wasn't annealed about it. At +1 it's the ion F⁻ at the chosen O's site, or within 2.5 Å of it. At −1, r²SCAN searched for a form that traps two further electrons on metals, of which one lies within 4.2 Å of that site or of the ion. Where there is none, or the level (+1/−1) lies over the conduction edge, it's a shallow donor as far as this search shows, and any such trap is at most metastable. Its starts had the ion at or beside its site, so that form and level are for an ion that has had no time to diffuse away. Parting into a neutral vacancy and a distant ion is often lower, and is estimated apart, where both were calculated. That adds the vacancy's formation energy to that of the added ion that is its cell's lowest in r²SCAN, with no interaction or barrier. Charge 0 wasn't searched, since all three traps of one electron that we tested gave it to the band in a larger cell. A formation energy has the Fermi level at the same method's conduction edge, counts F from ½F₂ and O from ½O₂ at rest, and has Kumagai and Oba's correction for a charge's images. A level (q/q′) is the Fermi level at which those charges' lowest forms tie. Unless they say otherwise, levels are counted from the same method's conduction edge in the perfect cell, with its atoms at rest, so a positive one is in the band. The valence edge is that cell's highest filled level, and a level under it means that the holes would rather be in the band. Two charges' forms may lie at different places, and what is calculated from both then includes the energy of that move. A site that has no such form, as one that traps nothing, has no value. Two sites that lead to one form count once. The methods share their sites, so they can agree on a difference that is only the sites' scatter. At 30 sites of ten such defects in three compositions, r²SCAN's search was repeated with up to twice the starts and other random shakes. Of their 55 forms, 51 kept their energy within 0.05 eV. The other four differed by 0.3 to 0.5 eV (20 to 35% of r²SCAN's mean gap), two each way, so a search can miss a lower form. The two that fell were among the five traps beside F or Cl, so the level (+1/−1) may well be too high, there by 0.15 eV. In cells four times as large, relaxed again in r²SCAN at the lower cutoff and with no new search, 55 formation energies moved by 0.13 eV, and 39 levels by 0.12 (root mean squares; both about 9% of that gap). Those of charged added O, of two holes and of two trapped electrons moved by up to 0.5. At the same structures, 16 r²SCAN levels differed in VASP by 0.04 eV, and 47 formation energies by 0.08 (root mean squares; 3 and 6% of that gap). From each method's conduction edge, 27 two-electron levels of added O, and of N, F or Cl in an O's place, lay on average 0.60 eV higher in r²SCAN than in the RPA with G₀W₀'s edge, and 0.42 higher in HSE06 (20 and 14% of G₀W₀'s gap). DD-PBE0's and HISS's differed from the RPA's by 2 and 4% of it (root mean squares). No energy or level of this defect in an amorphous film was compared with a measurement, so those and their trends with composition are unchecked. In crystals, the enthalpies of making ZnF₂ and GaF₃ from their metals' oxides and F₂, with O₂ given off, were compared with measured ones, at 298 K and with r²SCAN's harmonic modes. HSE06's were 2.5% off (0.05 eV for each F; a root mean square), within our bar of 0.2 eV, r²SCAN's and DD-PBE0's 3%, and HISS's 6%. In crystalline In₂O₃ and ZnO, r²SCAN's search found no form that traps further electrons. That agrees with measured films of In₂O₃ and (Mg,Zn)O, in which F is a shallow donor, though most of their F gives no carrier. HSE06's gap of amorphous InGaZnO₄ is 21% under measured ones, and DD-PBE0's and HISS's are 8 to 9% over."], "members": [{"member": "In:Ga:Zn = 0:1:1, cooled at 10 K/ps", "note": "Over 16 of 16 sites, with a standard error of about 0.07. Hops were searched at 16 sites, which lets a form settle lower.", "r²SCAN": 0.3, "HSE06": 0.05, "DD-PBE0": -0.46, "HISS": -0.27, "HSE06, relaxed": 0.03}, {"member": "In:Ga:Zn = 1:1:1, cooled at 10 K/ps", "note": "Over 29 of 32 sites, with a standard error of about 0.04. At 4 of the 29 the vacancy is shallow in r²SCAN. Hops were searched at 32 sites, which lets a form settle lower.", "r²SCAN": 0.77, "HSE06": 0.57, "DD-PBE0": 0.18, "HISS": 0.27, "HSE06, relaxed": 0.53}, {"member": "In:Ga:Zn = 2:1:1, cooled at 10 K/ps", "note": "Over 13 of 16 sites, with a standard error of about 0.03. Hops were searched at 16 sites, which lets a form settle lower.", "r²SCAN": 0.84, "HSE06": 0.68, "DD-PBE0": 0.32, "HISS": 0.41, "HSE06, relaxed": 0.64}, {"member": "In:Ga:Zn = 3:1:1, cooled at 10 K/ps", "note": "Over 13 of 16 sites, with a standard error of about 0.09. At 5 of the 13 the vacancy is shallow in r²SCAN. Hops were searched at 16 sites, which lets a form settle lower.", "r²SCAN": 1.05, "HSE06": 0.87, "DD-PBE0": 0.54, "HISS": 0.58, "HSE06, relaxed": 0.82}, {"member": "In:Ga:Zn = 4:1:1, cooled at 10 K/ps", "note": "Over 8 of 14 sites, with a standard error of about 0.05. Those that have it needn't be typical. At 3 of the 8 the vacancy is shallow in r²SCAN. Hops were searched at 14 sites, which lets a form settle lower.", "r²SCAN": 1.02, "HSE06": 0.88, "DD-PBE0": 0.56, "HISS": 0.62, "HSE06, relaxed": 0.82}, {"member": "In:Ga:Zn = 10:1:1, cooled at 30 K/ps", "note": "Over 10 of 14 sites, with a standard error of about 0.09. Those that have it needn't be typical. At 5 of the 10 the vacancy is shallow in r²SCAN. Hops were searched at 14 sites, which lets a form settle lower.", "r²SCAN": 0.99, "HSE06": 0.87, "DD-PBE0": 0.58, "HISS": 0.61, "HSE06, relaxed": 0.83}], "agreement": {"margin": 0.13, "all methods": {"on_each_member's_sign": {"agree": 5, "disagree": 1}, "on_each_pair's_order": {"agree": 11, "disagree": 0, "too_close_to_tell": 4}}, "HSE06 against r²SCAN": {"on_each_member's_sign": {"agree": 5, "disagree": 0, "too_close_to_tell": 1}, "on_each_pair's_order": {"agree": 11, "disagree": 0, "too_close_to_tell": 4}, "mean_difference": -0.175, "mean_absolute_difference_as_percent_of_the_mean_size": 21.1, "mean_absolute_difference_in_changes_between_members_as_percent_of_their_mean_size": 18.3}, "DD-PBE0 against r²SCAN": {"on_each_member's_sign": {"agree": 5, "disagree": 1}, "on_each_pair's_order": {"agree": 11, "disagree": 0, "too_close_to_tell": 4}, "mean_difference": -0.542, "mean_absolute_difference_as_percent_of_the_mean_size": 65.4, "mean_absolute_difference_in_changes_between_members_as_percent_of_their_mean_size": 46.2}, "HISS against r²SCAN": {"on_each_member's_sign": {"agree": 5, "disagree": 1}, "on_each_pair's_order": {"agree": 11, "disagree": 0, "too_close_to_tell": 4}, "mean_difference": -0.458, "mean_absolute_difference_as_percent_of_the_mean_size": 55.3, "mean_absolute_difference_in_changes_between_members_as_percent_of_their_mean_size": 27.7}, "HSE06, relaxed against r²SCAN": {"on_each_member's_sign": {"agree": 5, "disagree": 0, "too_close_to_tell": 1}, "on_each_pair's_order": {"agree": 11, "disagree": 0, "too_close_to_tell": 4}, "mean_difference": -0.217, "mean_absolute_difference_as_percent_of_the_mean_size": 26.2, "mean_absolute_difference_in_changes_between_members_as_percent_of_their_mean_size": 15.1}}}, {"quantity": "the mean over sites of the energy of filling the same site's vacancy from ½F₂, from charge 0 to +1, with electrons at the conduction edge, in eV", "methods_and_checks": ["Plane-wave PAW DFT in our DFT code, in periodic amorphous cells of about 72 metal atoms that a learned potential quenched and r²SCAN relaxed. r²SCAN found the structures, and the hybrids are single points there. DD-PBE0 has 1/ε∞ of exact exchange, and HISS is a double range-separated hybrid. Each site is an O that was chosen at random, apart from its cell's others. \"HSE06, relaxed\" is no single point, but has each structure converged again in HSE06. At each charge DFT relaxed starting structures about the site. Where a first round of those gave a form of the wanted sort, with an even number of electrons, a learned potential proposed more. The lowest form of that sort was taken, which needn't be the lowest in the cell. Where hops were searched, it then settled, step by step, into any lower minimum that it reaches with its charge kept, either over less than 0.2 eV or, if that minimum is no hop away, by a way no higher than its lowest hop. The film wasn't annealed about it. At +1 it's the ion F⁻ at the chosen O's site, or within 2.5 Å of it. At −1, r²SCAN searched for a form that traps two further electrons on metals, of which one lies within 4.2 Å of that site or of the ion. Where there is none, or the level (+1/−1) lies over the conduction edge, it's a shallow donor as far as this search shows, and any such trap is at most metastable. Its starts had the ion at or beside its site, so that form and level are for an ion that has had no time to diffuse away. Parting into a neutral vacancy and a distant ion is often lower, and is estimated apart, where both were calculated. That adds the vacancy's formation energy to that of the added ion that is its cell's lowest in r²SCAN, with no interaction or barrier. Charge 0 wasn't searched, since all three traps of one electron that we tested gave it to the band in a larger cell. A formation energy has the Fermi level at the same method's conduction edge, counts F from ½F₂ and O from ½O₂ at rest, and has Kumagai and Oba's correction for a charge's images. A level (q/q′) is the Fermi level at which those charges' lowest forms tie. Unless they say otherwise, levels are counted from the same method's conduction edge in the perfect cell, with its atoms at rest, so a positive one is in the band. The valence edge is that cell's highest filled level, and a level under it means that the holes would rather be in the band. Two charges' forms may lie at different places, and what is calculated from both then includes the energy of that move. A site that has no such form, as one that traps nothing, has no value. Two sites that lead to one form count once. The methods share their sites, so they can agree on a difference that is only the sites' scatter. At 30 sites of ten such defects in three compositions, r²SCAN's search was repeated with up to twice the starts and other random shakes. Of their 55 forms, 51 kept their energy within 0.05 eV. The other four differed by 0.3 to 0.5 eV (20 to 35% of r²SCAN's mean gap), two each way, so a search can miss a lower form. The two that fell were among the five traps beside F or Cl, so the level (+1/−1) may well be too high, there by 0.15 eV. In cells four times as large, relaxed again in r²SCAN at the lower cutoff and with no new search, 55 formation energies moved by 0.13 eV, and 39 levels by 0.12 (root mean squares; both about 9% of that gap). Those of charged added O, of two holes and of two trapped electrons moved by up to 0.5. At the same structures, 16 r²SCAN levels differed in VASP by 0.04 eV, and 47 formation energies by 0.08 (root mean squares; 3 and 6% of that gap). From each method's conduction edge, 27 two-electron levels of added O, and of N, F or Cl in an O's place, lay on average 0.60 eV higher in r²SCAN than in the RPA with G₀W₀'s edge, and 0.42 higher in HSE06 (20 and 14% of G₀W₀'s gap). DD-PBE0's and HISS's differed from the RPA's by 2 and 4% of it (root mean squares). No energy or level of this defect in an amorphous film was compared with a measurement, so those and their trends with composition are unchecked. In crystals, the enthalpies of making ZnF₂ and GaF₃ from their metals' oxides and F₂, with O₂ given off, were compared with measured ones, at 298 K and with r²SCAN's harmonic modes. HSE06's were 2.5% off (0.05 eV for each F; a root mean square), within our bar of 0.2 eV, r²SCAN's and DD-PBE0's 3%, and HISS's 6%. In crystalline In₂O₃ and ZnO, r²SCAN's search found no form that traps further electrons. That agrees with measured films of In₂O₃ and (Mg,Zn)O, in which F is a shallow donor, though most of their F gives no carrier. HSE06's gap of amorphous InGaZnO₄ is 21% under measured ones, and DD-PBE0's and HISS's are 8 to 9% over."], "members": [{"member": "In:Ga:Zn = 0:1:1, cooled at 10 K/ps", "note": "Over 16 of 16 sites, with a standard error of about 0.10. Hops were searched at 16 sites, which lets a form settle lower.", "r²SCAN": -4.29, "HSE06": -3.85, "DD-PBE0": -3.47, "HISS": -3.91, "HSE06, relaxed": -3.82}, {"member": "In:Ga:Zn = 1:1:1, cooled at 10 K/ps", "note": "Over 29 of 32 sites, with a standard error of about 0.07. Hops were searched at 32 sites, which lets a form settle lower.", "r²SCAN": -4.9, "HSE06": -4.5, "DD-PBE0": -4.18, "HISS": -4.61, "HSE06, relaxed": -4.46}, {"member": "In:Ga:Zn = 2:1:1, cooled at 10 K/ps", "note": "Over 15 of 16 sites, with a standard error of about 0.08. Hops were searched at 16 sites, which lets a form settle lower.", "r²SCAN": -4.82, "HSE06": -4.42, "DD-PBE0": -4.11, "HISS": -4.51, "HSE06, relaxed": -4.38}, {"member": "In:Ga:Zn = 3:1:1, cooled at 10 K/ps", "note": "Over 12 of 16 sites, with a standard error of about 0.17. Those that have it needn't be typical. Hops were searched at 16 sites, which lets a form settle lower.", "r²SCAN": -5.17, "HSE06": -4.75, "DD-PBE0": -4.46, "HISS": -4.85, "HSE06, relaxed": -4.69}, {"member": "In:Ga:Zn = 4:1:1, cooled at 10 K/ps", "note": "Over 8 of 14 sites, with a standard error of about 0.06. Those that have it needn't be typical. Hops were searched at 14 sites, which lets a form settle lower.", "r²SCAN": -5.14, "HSE06": -4.75, "DD-PBE0": -4.47, "HISS": -4.9, "HSE06, relaxed": -4.67}, {"member": "In:Ga:Zn = 10:1:1, cooled at 30 K/ps", "note": "Over 10 of 14 sites, with a standard error of about 0.17. Those that have it needn't be typical. Hops were searched at 14 sites, which lets a form settle lower.", "r²SCAN": -5.04, "HSE06": -4.7, "DD-PBE0": -4.42, "HISS": -4.84, "HSE06, relaxed": -4.65}], "agreement": {"margin": 0.25, "all methods": {"on_each_member's_sign": {"agree": 6, "disagree": 0}, "on_each_pair's_order": {"agree": 7, "disagree": 0, "too_close_to_tell": 8}}, "HSE06 against r²SCAN": {"on_each_member's_sign": {"agree": 6, "disagree": 0}, "on_each_pair's_order": {"agree": 7, "disagree": 0, "too_close_to_tell": 8}, "mean_difference": 0.398, "mean_absolute_difference_as_percent_of_the_mean_size": 8.1, "mean_absolute_difference_in_changes_between_members_as_percent_of_their_mean_size": 10.7}, "DD-PBE0 against r²SCAN": {"on_each_member's_sign": {"agree": 6, "disagree": 0}, "on_each_pair's_order": {"agree": 8, "disagree": 0, "too_close_to_tell": 7}, "mean_difference": 0.708, "mean_absolute_difference_as_percent_of_the_mean_size": 14.5, "mean_absolute_difference_in_changes_between_members_as_percent_of_their_mean_size": 20.9}, "HISS against r²SCAN": {"on_each_member's_sign": {"agree": 6, "disagree": 0}, "on_each_pair's_order": {"agree": 7, "disagree": 0, "too_close_to_tell": 8}, "mean_difference": 0.29, "mean_absolute_difference_as_percent_of_the_mean_size": 5.9, "mean_absolute_difference_in_changes_between_members_as_percent_of_their_mean_size": 21.1}, "HSE06, relaxed against r²SCAN": {"on_each_member's_sign": {"agree": 6, "disagree": 0}, "on_each_pair's_order": {"agree": 7, "disagree": 0, "too_close_to_tell": 8}, "mean_difference": 0.448, "mean_absolute_difference_as_percent_of_the_mean_size": 9.2, "mean_absolute_difference_in_changes_between_members_as_percent_of_their_mean_size": 10.4}}}, {"quantity": "the mean over sites of the energy of filling the same site's vacancy from ½F₂, from charge +2 to +1, with electrons at the conduction edge, in eV", "methods_and_checks": ["Plane-wave PAW DFT in our DFT code, in periodic amorphous cells of about 72 metal atoms that a learned potential quenched and r²SCAN relaxed. r²SCAN found the structures, and the hybrids are single points there. DD-PBE0 has 1/ε∞ of exact exchange, and HISS is a double range-separated hybrid. Each site is an O that was chosen at random, apart from its cell's others. \"HSE06, relaxed\" is no single point, but has each structure converged again in HSE06. At each charge DFT relaxed starting structures about the site. Where a first round of those gave a form of the wanted sort, with an even number of electrons, a learned potential proposed more. The lowest form of that sort was taken, which needn't be the lowest in the cell. Where hops were searched, it then settled, step by step, into any lower minimum that it reaches with its charge kept, either over less than 0.2 eV or, if that minimum is no hop away, by a way no higher than its lowest hop. The film wasn't annealed about it. At +1 it's the ion F⁻ at the chosen O's site, or within 2.5 Å of it. At −1, r²SCAN searched for a form that traps two further electrons on metals, of which one lies within 4.2 Å of that site or of the ion. Where there is none, or the level (+1/−1) lies over the conduction edge, it's a shallow donor as far as this search shows, and any such trap is at most metastable. Its starts had the ion at or beside its site, so that form and level are for an ion that has had no time to diffuse away. Parting into a neutral vacancy and a distant ion is often lower, and is estimated apart, where both were calculated. That adds the vacancy's formation energy to that of the added ion that is its cell's lowest in r²SCAN, with no interaction or barrier. Charge 0 wasn't searched, since all three traps of one electron that we tested gave it to the band in a larger cell. A formation energy has the Fermi level at the same method's conduction edge, counts F from ½F₂ and O from ½O₂ at rest, and has Kumagai and Oba's correction for a charge's images. A level (q/q′) is the Fermi level at which those charges' lowest forms tie. Unless they say otherwise, levels are counted from the same method's conduction edge in the perfect cell, with its atoms at rest, so a positive one is in the band. The valence edge is that cell's highest filled level, and a level under it means that the holes would rather be in the band. Two charges' forms may lie at different places, and what is calculated from both then includes the energy of that move. A site that has no such form, as one that traps nothing, has no value. Two sites that lead to one form count once. The methods share their sites, so they can agree on a difference that is only the sites' scatter. At 30 sites of ten such defects in three compositions, r²SCAN's search was repeated with up to twice the starts and other random shakes. Of their 55 forms, 51 kept their energy within 0.05 eV. The other four differed by 0.3 to 0.5 eV (20 to 35% of r²SCAN's mean gap), two each way, so a search can miss a lower form. The two that fell were among the five traps beside F or Cl, so the level (+1/−1) may well be too high, there by 0.15 eV. In cells four times as large, relaxed again in r²SCAN at the lower cutoff and with no new search, 55 formation energies moved by 0.13 eV, and 39 levels by 0.12 (root mean squares; both about 9% of that gap). Those of charged added O, of two holes and of two trapped electrons moved by up to 0.5. At the same structures, 16 r²SCAN levels differed in VASP by 0.04 eV, and 47 formation energies by 0.08 (root mean squares; 3 and 6% of that gap). From each method's conduction edge, 27 two-electron levels of added O, and of N, F or Cl in an O's place, lay on average 0.60 eV higher in r²SCAN than in the RPA with G₀W₀'s edge, and 0.42 higher in HSE06 (20 and 14% of G₀W₀'s gap). DD-PBE0's and HISS's differed from the RPA's by 2 and 4% of it (root mean squares). No energy or level of this defect in an amorphous film was compared with a measurement, so those and their trends with composition are unchecked. In crystals, the enthalpies of making ZnF₂ and GaF₃ from their metals' oxides and F₂, with O₂ given off, were compared with measured ones, at 298 K and with r²SCAN's harmonic modes. HSE06's were 2.5% off (0.05 eV for each F; a root mean square), within our bar of 0.2 eV, r²SCAN's and DD-PBE0's 3%, and HISS's 6%. In crystalline In₂O₃ and ZnO, r²SCAN's search found no form that traps further electrons. That agrees with measured films of In₂O₃ and (Mg,Zn)O, in which F is a shallow donor, though most of their F gives no carrier. HSE06's gap of amorphous InGaZnO₄ is 21% under measured ones, and DD-PBE0's and HISS's are 8 to 9% over."], "members": [{"member": "In:Ga:Zn = 0:1:1, cooled at 10 K/ps", "note": "Over 16 of 16 sites, with a standard error of about 0.15. Hops were searched at 16 sites, which lets a form settle lower.", "r²SCAN": -4.97, "HSE06": -5.08, "DD-PBE0": -5.7, "HISS": -5.77, "HSE06, relaxed": -5.08}, {"member": "In:Ga:Zn = 1:1:1, cooled at 10 K/ps", "note": "Over 28 of 32 sites, with a standard error of about 0.08. Hops were searched at 32 sites, which lets a form settle lower.", "r²SCAN": -4.56, "HSE06": -4.58, "DD-PBE0": -5.04, "HISS": -5.32, "HSE06, relaxed": -4.6}, {"member": "In:Ga:Zn = 2:1:1, cooled at 10 K/ps", "note": "Over 15 of 16 sites, with a standard error of about 0.11. Hops were searched at 16 sites, which lets a form settle lower.", "r²SCAN": -4.51, "HSE06": -4.5, "DD-PBE0": -4.92, "HISS": -5.26, "HSE06, relaxed": -4.53}, {"member": "In:Ga:Zn = 3:1:1, cooled at 10 K/ps", "note": "Over 12 of 16 sites, with a standard error of about 0.15. Those that have it needn't be typical. Hops were searched at 16 sites, which lets a form settle lower.", "r²SCAN": -4.33, "HSE06": -4.23, "DD-PBE0": -4.6, "HISS": -4.89, "HSE06, relaxed": -4.26}, {"member": "In:Ga:Zn = 4:1:1, cooled at 10 K/ps", "note": "Over 11 of 14 sites, with a standard error of about 0.09. Those that have it needn't be typical. Hops were searched at 14 sites, which lets a form settle lower.", "r²SCAN": -4.03, "HSE06": -3.97, "DD-PBE0": -4.33, "HISS": -4.69, "HSE06, relaxed": -4.02}, {"member": "In:Ga:Zn = 10:1:1, cooled at 30 K/ps", "note": "Over 12 of 14 sites, with a standard error of about 0.09. Hops were searched at 14 sites, which lets a form settle lower.", "r²SCAN": -4.29, "HSE06": -4.23, "DD-PBE0": -4.55, "HISS": -4.97}], "agreement": {"margin": 0.22, "all methods": {"on_each_member's_sign": {"agree": 6, "disagree": 0}, "on_each_pair's_order": {"agree": 9, "disagree": 0, "too_close_to_tell": 6}}, "HSE06 against r²SCAN": {"on_each_member's_sign": {"agree": 6, "disagree": 0}, "on_each_pair's_order": {"agree": 11, "disagree": 0, "too_close_to_tell": 4}, "mean_difference": 0.0167, "mean_absolute_difference_as_percent_of_the_mean_size": 1.3, "mean_absolute_difference_in_changes_between_members_as_percent_of_their_mean_size": 23.6}, "DD-PBE0 against r²SCAN": {"on_each_member's_sign": {"agree": 6, "disagree": 0}, "on_each_pair's_order": {"agree": 10, "disagree": 0, "too_close_to_tell": 5}, "mean_difference": -0.408, "mean_absolute_difference_as_percent_of_the_mean_size": 9.2, "mean_absolute_difference_in_changes_between_members_as_percent_of_their_mean_size": 54.3}, "HISS against r²SCAN": {"on_each_member's_sign": {"agree": 6, "disagree": 0}, "on_each_pair's_order": {"agree": 10, "disagree": 0, "too_close_to_tell": 5}, "mean_difference": -0.702, "mean_absolute_difference_as_percent_of_the_mean_size": 15.8, "mean_absolute_difference_in_changes_between_members_as_percent_of_their_mean_size": 27.6}, "HSE06, relaxed against r²SCAN": {"on_each_member's_sign": {"agree": 5, "disagree": 0}, "on_each_pair's_order": {"agree": 8, "disagree": 0, "too_close_to_tell": 2}, "mean_difference": -0.018, "mean_absolute_difference_as_percent_of_the_mean_size": 1.1, "mean_absolute_difference_in_changes_between_members_as_percent_of_their_mean_size": 19.4}}}]}